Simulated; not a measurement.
{"material": "amorphous Hf₅₆Ta₂₇Al₁₇ oxide", "nominal_atomic_percent": {"Al": 5.57, "Hf": 18.36, "O": 67.21, "Ta": 8.85}, "how_its_cells_were_made": "The learned potential PET-MAD-S 1.6 cooled 6 melts of about 98 atoms (starting temperature 4300 to 4500 K) at 96 to 99 K/ps, with its pressure corrected to DFT's, to 45% of their starting temperature, and then to 300 K in a few ps. VASP, in r²SCAN+rVV10 without spin, then relaxed each glass's atoms and volume at 0 K. Springs kept the hot anions from pairing. So fast a quench leaves more disorder than a real glass has, and the composition may really crystallise or unmix.", "cells": 6, "density": {"method": "The volume that VASP's r²SCAN+rVV10 gave after the learned potential's quench.", "known_error": "It was 4% from the measured density (root mean square) in 45 oxide glasses and dense films.", "g_per_cm3": 8.24}, "thermal_conductivity": {"method": "Calculated by the harmonic theory of Allen and Feldman, in r²SCAN+rVV10 without spin, by our plane-wave PAW DFT code. That relaxed each cell's atoms again at its volume, to 0.003 eV/Å, and found its force constants by perturbation theory, at 500 eV and Γ. They were interpolated to 4×4×4 wavevectors, with the long-ranged forces of the Born charges. A mode's diffusivity sums its couplings to the others by the heat flux, and we gave that sum's delta function a Gaussian's standard deviation of 1.2 to 1.3 meV, which is four spacings of the lower half of the modes. The modes have Bose–Einstein statistics, and the structure is frozen at every temperature. Anharmonicity, the long free paths of sound waves, any electrons' heat and a film's interfaces are left out.", "known_error": "It usually reads low, and it failed its check on films. For about 55 bulk oxide glasses at room temperature, it gave a median 0.8 of the measured value, and 0.65 to 1.1 for eight in ten. About a quarter of those were measured as diffusivities, which we multiplied by our own heat capacities. For 19 oxide and nitride films the median was 0.8 too, but that range was 0.5 to 1.6, and it predicted the changes between one laboratory's films no better than assuming none. In–Zn and In–Ga–Zn oxides read 0.45 to 0.75, and no oxide of Hf or Zr could be checked. Other temperatures are nearly unchecked, and the cold values can be much lower still, as Si₃N₄'s was at 100 K.", "numerical_tests": "In tests on three to fourteen oxide cells each, other k-points, a higher cutoff or HSE06 moved the value at 300 K by under 2%. Twice the atoms moved Al₂O₃'s by 2%, and SiO₂'s by −1 ± 8%. VASP's force constants, with our own sum, agreed within 3% in two cells.", "cautions": ["Some of these results are doubtful; see the notes after them."], "at_300_k_w_per_m_k": 0.768, "its_standard_error_over_the_cells": 0.02, "by_cell_at_300_k_w_per_m_k": {"1": 0.757, "2": 0.758, "3": 0.745, "4": 0.707, "5": 0.847, "6": 0.792}, "thermal_diffusivity_at_300_k_mm2_per_s": 0.312, "by_temperature_w_per_m_k": {"100 K": 0.368, "150 K": 0.51, "200 K": 0.621, "250 K": 0.705, "300 K": 0.768, "400 K": 0.849, "500 K": 0.895, "600 K": 0.923}, "notes_on_the_results": {"cautions": ["In cell 5, some interpolated modes away from Γ are imaginary, and are left out.", "In cell 2, halving or doubling the Gaussian changes the value at 100 K by 10%."]}}, "minimum_thermal_conductivity": {"method": "Cahill and Pohl's formula, for comparison, with the speeds of sound from Voigt's averages of VASP's r²SCAN+rVV10 elastic constants. For those a learned potential proposed how the ions follow a strain.", "known_error": "For about 75 oxides and nitrides, the value at 300 K was a median 1.0 times the measured one, and 0.7 to 1.6 for eight in ten. Such cells' Young's moduli average about a fifth under the measured ones, so the speeds are probably a tenth low.", "longitudinal_and_transverse_speeds_km_per_s": [4.8, 2.53], "at_300_k_w_per_m_k": 0.93, "at_high_temperature_w_per_m_k": 1.0}, "thermodynamics": {"method": "Our harmonic sums over the same r²SCAN+rVV10 modes of our DFT code, at constant volume.", "known_error": "They weren't checked against measurements. They leave out anharmonicity, expansion, the glass transition and the configurational entropy.", "heat_capacity_j_per_g_k": {"100 K": 0.122, "150 K": 0.183, "200 K": 0.232, "250 K": 0.27, "300 K": 0.299, "400 K": 0.336, "500 K": 0.358, "600 K": 0.372}, "vibrational_entropy_at_300_k_j_per_k_and_mole_of_atoms": 19.1, "zero_point_energy_mev_per_atom": 72.6}, "vibrations": {"method": "Our sums over the same harmonic r²SCAN+rVV10 modes and Allen–Feldman diffusivities of our DFT code, with the cells pooled. A participation ratio is 1 where all atoms share a mode's energy equally.", "known_error": "They weren't checked against measurements. In four cells of various glasses, VASP's wavenumbers agreed within about 5 cm⁻¹ (root mean square). So small a cell describes the lowest band poorly, and overstates a localised mode's participation ratio.", "columns": ["per cent of the modes", "their mean diffusivity in mm²/s", "per cent of the conductivity at 300 K", "their mean participation ratio at Γ", "per cent of the infrared intensity at Γ, by the Born charges of every cell"], "by_wavenumber_per_cm": {"0 to 100": [9.3, 0.521, 21.1, 0.22, 0.8], "100 to 200": [17.5, 0.329, 24.2, 0.28, 4.2], "200 to 300": [14.7, 0.254, 14.5, 0.35, 13.5], "300 to 400": [13.6, 0.282, 13.4, 0.35, 19.3], "400 to 500": [13.2, 0.261, 10.4, 0.32, 19.9], "500 to 600": [10.6, 0.263, 7.1, 0.27, 17.7], "600 to 700": [8.6, 0.282, 5.0, 0.26, 11.6], "700 to 800": [6.3, 0.301, 3.1, 0.24, 6.8], "800 to 900": [4.6, 0.169, 1.0, 0.14, 4.2], "900 to 1000": [1.4, 0.111, 0.2, 0.06, 1.8], "1000 to 1100": [0.2, 0.012, 0.0, 0.02, 0.3]}}, "dielectric_response": {"method": "Perturbation theory in r²SCAN+rVV10 by our DFT code, on a shifted 2×2×2 mesh, with the ions' part from the harmonic modes at Γ. One soft mode can dominate that part in a cell, so these are medians over every cell.", "known_error": "These weren't themselves checked against measurements. In 356 oxide cells both constants were a median 2% above those of a method in VASP, whose static constant erred by about 25% against measured oxides. That one was 1.6 to 1.8 times too high for five of nine films with much La or Zr, and only 0.4 to 0.6 of the four highest measured constants, those of Nb₂O₅, SrTa₂O₆, LaLuO₃ and a bismuth borate.", "electronic_dielectric_constant": 4.13, "static_dielectric_constant": 16.5, "mean_born_charges_e": {"Al": 3.03, "Hf": 5.03, "O": -2.38, "Ta": 5.73}}, "run_times": ["r²SCAN+rVV10 relaxation, perturbation theory with a field and Allen–Feldman sums in our DFT code, 6 runs (97 to 98 atoms): 617 to 894 s each on 16 vCPUs (AMD EPYC)."]}